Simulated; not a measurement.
{"formula": "Ge4Se3S", "space_group": "Pmn2_1", "property": "surface energy and band edges", "of": {"face": "(0 1 0)", "termination": "Ge2SeS, with Ge2Se2 at 0.33 Å beneath it as cut"}, "method": {"name": "r²SCAN on a slab, with HSE06 for the band edges that are marked so", "program": "dft", "known_error": "In our tests on ten faces, ionisation energies were on average 0.4 eV off in HSE06 and 0.8 in r²SCAN, and up to 1.1 and 1.7 too low (MgO), and seven faces' affinities 0.3 and 0.4 eV off on average, and up to 0.9 and 1.2; the surface energy is untested."}, "notes": ["The slab is bare and stoichiometric. A learned potential (PET-OMat) chose its cut and starting positions, from which r²SCAN relaxed it, with its middle held. A reconstruction may have been missed."], "caution": "Some of these results are doubtful; see the notes after them.", "structure": {"cell": {"a": 11.241, "b": 5.733, "c": 5.728}, "sites": [["Ge", "2a", 0, 0.2075, 0], ["Ge", "2a", 0, 0.7789, 0.5245], ["Ge", "4b", 0.2488, 0.7232, 0.0049], ["Se", "2a", 0, 0.2253, 0.4562], ["Se", "4b", 0.2499, 0.2704, 0.9542], ["S", "2a", 0, 0.7882, 0.9498]], "relaxed_in": "r²SCAN", "starting_structure": "a calculated one from the Alexandria database", "slab": {"atoms": 48, "thickness_A": 17.2, "surface_cell": {"a": 5.73, "b": 11.24, "gamma": 90.0}}}, "values": {"surface_energy_J_per_m2": 0.22, "ionisation_energy_eV": 4.57, "electron_affinity_eV": 3.6, "ionisation_energy_hse06_eV": 4.67, "electron_affinity_hse06_eV": 3.5, "gap_at_face_eV": 0.97, "tensile_surface_stress_averaged_over_directions_N_per_m": 0.6, "outer_atoms_move_out_from_slab_middle_A": {"Se": -0.24, "Ge": {"least": -0.53, "greatest": -0.35}, "S": -0.45}}, "ground_state": {"method": "r²SCAN", "program": "dft", "energy_above_hull_meV_per_atom": 94, "magnetic_order": "none"}, "notes_on_the_results": {"notes": ["Relaxing forms new Ge–S bonds of 2.54 Å in place of severed ones.", "The surface stress isn't converged with thickness: a thinner slab gives 0.0 N/m.", "The final run, on a finer mesh than the relaxation's, leaves forces of up to 0.14 eV/Å, so the moves are rough.", "The cut breaks 3.1 Ge–S (2.42 Å) and 3.1 Ge–Se (2.59 Å) bonds per nm², besides 6.2 Ge–Se (3.15 Å) contacts, for the two new faces together.", "Another cut of this face gives 0.17 J/m².", "The remaining notes are on the crystal's structure and ground state.", "At its size, the gap in r²SCAN is typically 20 to 40% too narrow, by our tests, and can be under half the real one."]}, "run_times": {"this_property": ["The learned potential PET-OMat, first guess at the structure, which DFT may not use (16 atoms): 7 s on 4 vCPUs (AMD EPYC).", "The learned potential PET-OMat, screening and relaxations of candidate slabs, 3 runs (at most 128 atoms): from 48 s (1 face) to 5.5 min (12 faces) on 16 vCPUs, summing to 7.1 min.", "r²SCAN single point, 14 runs: from 15 s (16 atoms, 16 k-points, cell with vacuum) to 2.3 min (32 atoms, 16 k-points, cell with vacuum) on 4 vCPUs, summing to 8.6 min.", "r²SCAN single point, 5 runs (8 k-points, cell with vacuum): from 11 s (32 atoms) to 26 s (48 atoms) on 16 vCPUs (AMD EPYC), summing to 98 s.", "r²SCAN relaxation in a fixed cell, 2 runs (9 k-points, cell with vacuum): 48 s (16 atoms, 5 steps) and 90 s (32 atoms, 6 steps) on 4 vCPUs (Intel Xeon).", "r²SCAN relaxation in a fixed cell, 8 runs (6 k-points, cell with vacuum): from 16 s (32 atoms, 7 steps) to 53 s (48 atoms, 7 steps) on 16 vCPUs, summing to 4.3 min.", "r²SCAN single point with band energies, 3 runs: from 8 s (16 atoms, 18 k-points, bands at 1 k-point) to 2.5 min (32 atoms, 16 k-points, bands at 38 k-points, cell with vacuum) on 4 vCPUs (AMD EPYC), summing to 3.0 min.", "r²SCAN single point with band energies, 4 runs (48 atoms, 8 k-points, bands at 18 k-points, cell with vacuum): 52 s to 2.0 min each on 16 vCPUs, summing to 5.8 min.", "HSE06 single point with band energies (16 atoms, 75 k-points, bands at 5 k-points): 55 s on 16 vCPUs (AMD EPYC).", "HSE06 single point, 5 runs (cell with vacuum): from 25 s (16 atoms, 9 k-points) to 1.7 min (32 atoms, 3 k-points) on 16 vCPUs (AMD EPYC), summing to 4.9 min.", "Together these used 7.5 vCPU-hours.", "These runs were for 5 cuts of its faces together."]}}